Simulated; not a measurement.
{"title": "Diffusion of V through TiSi, by Ti vacancies", "series": ["Guests in TiSi, on the Ti site", "V in silicides, on a metal's site"], "method": "Plane-wave PAW DFT in our DFT code, in a neutral periodic cell of the ideal crystal, of fixed size, at 0 K, with no zero-point energy or spin–orbit coupling. The learned potential PET-MAD-S 1.6 proposed starting structures, and gives none of the values. r²SCAN relaxed them with quicker settings: a 2×2×2 k-mesh, a smearing of 0.2 eV, coarser grids, larger cores for a host's late metals, and plane waves that fade out around 390 eV. r²SCAN's energies are single points at those structures, on a 6×6×5 mesh (interpolated from a coarser one) with that cutoff at 390 eV and a search for lower electronic and magnetic states, and are extrapolated from a smearing of 0.1 eV to none. PBEsol, RPBE and optB86b-vdW gave single points on the coarse mesh, with spin only where r²SCAN has moments and with those structures stretched to each one's own lattice, and take r²SCAN's correction for the mesh.", "search": "The potential found 18 forms and tried 73 paths between them. r²SCAN then made 15 relaxations, screened the saddles that could matter by single points, and made 13 climbing-image elastic bands, from bent starts. No saddle's vibrations were calculated. The search allows one vacancy, within 5.8 Å of the guest, and at most one host atom on a wrong site, so it leaves out clusters of vacancies. This is diffusion through the perfect lattice, while in a real film grain boundaries are often much faster.", "definitions": "The migration barrier is the highest saddle of the lowest path found on which the guest can travel without end, over the defect's lowest form. The pair has to travel as a whole, so the vacancy must also get round the guest, or leave it and come back. A binding energy is positive where the two attract. The activation energies are the highest saddle over the lone guest on its site, with and without the cost of making the vacancy, and hold at low temperature while few guests are paired. But where a vacancy costs less than the binding energy, most guests on these sites are paired in equilibrium, so the one with equilibrium vacancies counts from the pair, and equals the migration barrier. Clusters aren't allowed for. A guest that prefers another sort of site has to pay that difference too. A removed host atom goes to a reservoir at either of two limits. Each is where the host meets that pure element (hexagonal close-packed Ti; diamond-cubic Si) or, if that comes first, where the other element's vacancies cost nothing. Each method has its own limits, which are named as in r²SCAN. These are outer bounds, which ignore antisites, the host's other compounds and any that the guest would form. A relaxation volume is by how much the defect would swell the crystal at a fixed shape (which the bulk modulus also assumes), and directions are on the conventional cell's three axes.", "known_errors": "Against measurements, the main method's activation energies with equilibrium vacancies, taken at a pure element's chemical potential or midway between the two and not at these records' narrower limits, were 51% off on average (2.25 eV, and at worst 101% too high, for Mo in MoSi₂) for 10 cases in TiC, ZrC, NbC, NiAl, MoSi₂, TiSi₂, CoSi₂ and TiN, and 9 were too high. That misses our mark for the values. The other functionals erred alike. The cell's size and the search's limits explain a part. The rest, which wasn't tested, is probably that real samples are off stoichiometry, and diffuse by clusters of defects or along boundaries. So diffusion in a real film may be many decades faster. The barrier wasn't checked apart from the other terms. In tests, a final mesh 1.6 times as dense moved 9 barriers by 0.01 eV on average (0.4% of their size, and 0.03 eV at most), and 21 vacancies' formation energies by 0.03 eV on average (1.4% of their size, and 0.13 eV at most). Cells of twice the size moved 14 barriers by 0.09 eV on average (3.0% of their size, and 0.39 eV at most), and 12 vacancies' formation energies by 0.07 eV on average (2.3% of their size, and 0.29 eV at most). VASP in our DFT code's place moved 7 barriers by 0.01 eV on average (0.3% of their size, and 0.02 eV at most), and 4 vacancies' formation energies by 0.01 eV on average (0.3% of their size, and 0.02 eV at most). The search can miss a lower path or form. Of 53 routes that a test searched again, twice as hard and with other potentials, 4 ended with a saddle or a resting form over 0.1 eV lower, and 2 with one that much higher, by up to 23% of the barrier. Binding energies are less sure in proportion. The denser mesh moved 7 of them by 0.03 eV on average (9% of their size, and 0.06 eV at most), and the larger cells moved 10 by 0.04 eV (10%, and 0.14 eV at most).", "host": {"name": "TiSi", "structure": "FeB type", "space_group": "Pnma (62)", "r²SCAN lattice constants, Å": [6.507, 3.631, 4.99], "r²SCAN bulk modulus, GPa": 155, "supercell": "96 sites, at least 11.91 Å from their images", "formation energy, eV per atom": {"r²SCAN": -0.81, "PBEsol": -0.85, "RPBE": -0.74, "optB86b-vdW": -0.77}, "r²SCAN mean Bader charges, e": {"Ti": 1.26, "Si": -1.26}, "r²SCAN chemical potentials, in eV from the pure elements'": {"Ti-rich": {"Ti": 0.0, "Si": -1.61}, "Si-rich": {"Ti": -1.61, "Si": 0.0}}}, "values": {"migration barrier, eV": {"r²SCAN": 3.33, "PBEsol": 3.51, "RPBE": 3.2, "optB86b-vdW": 3.37}, "vacancy's formation energy, eV": {"against pure Ti": {"r²SCAN": 3.43, "PBEsol": 3.44, "RPBE": 3.09, "optB86b-vdW": 3.26}, "Ti-rich": {"r²SCAN": 3.43, "PBEsol": 3.44, "RPBE": 3.09, "optB86b-vdW": 3.26}, "Si-rich": {"r²SCAN": 1.82, "PBEsol": 1.74, "RPBE": 1.61, "optB86b-vdW": 1.71}}, "activation energy with equilibrium vacancies, eV": {"Ti-rich": {"r²SCAN": 6.59, "PBEsol": 6.78, "RPBE": 6.14, "optB86b-vdW": 6.47}, "Si-rich": {"r²SCAN": 4.98, "PBEsol": 5.07, "RPBE": 4.66, "optB86b-vdW": 4.92}}, "binding energy of the lowest pair, eV": {"r²SCAN": 0.16, "PBEsol": 0.17, "RPBE": 0.15, "optB86b-vdW": 0.17}, "activation energy at a fixed concentration of vacancies, eV": {"r²SCAN": 3.16, "PBEsol": 3.33, "RPBE": 3.04, "optB86b-vdW": 3.21}, "r²SCAN binding energy of a pair 4.72 Å apart, partly with the quicker settings, eV": 0.03, "the path's highest hop that moves the guest": {"in which": "the guest moves 3.31 Å", "its top over the lowest pair, eV": {"r²SCAN": 3.33, "PBEsol": 3.56, "RPBE": 3.2, "optB86b-vdW": 3.4}}, "directions": "That barrier is for travel along [0 1 0] or any equivalent. A vacancy that goes further than 5.8 Å from the guest wasn't tried, and might open more directions at that barrier.", "migration barrier in all three dimensions (an upper bound), eV": {"r²SCAN": 3.62, "PBEsol": 3.68, "RPBE": 3.36, "optB86b-vdW": 3.55}, "agreement": "r²SCAN, PBEsol, RPBE and optB86b-vdW put the migration barrier from 3.20 to 3.51 eV, a spread of 9% of r²SCAN's value."}, "rates": {"about": "Each is log₁₀ of a rate in s⁻¹, as ν exp(−E/kT) with that functional's energy. ν is 5.4 THz, the frequency in a sine-shaped well of the limiting hop's r²SCAN height, length and mass. That leaves out the entropy and the number of equivalent hops, which can add two or more decades, and an error of 0.1 eV is 0.75 decades at 400 °C.", "one pair's passages over the highest saddle": {"100 °C": {"r²SCAN": -32.2, "PBEsol": -34.6, "RPBE": -30.5, "optB86b-vdW": -32.8}, "400 °C": {"r²SCAN": -12.2, "PBEsol": -13.5, "RPBE": -11.2, "optB86b-vdW": -12.5}, "800 °C": {"r²SCAN": -2.9, "PBEsol": -3.7, "RPBE": -2.3, "optB86b-vdW": -3.1}}}, "the lowest form, in r²SCAN": {"form": "The guest is on a site of Ti, 0.03 Å from its centre. Empty site: Ti (3.3 Å from the guest).", "guest's nearest atoms' distances, Å": {"Si": [2.5, 2.52, 2.53, 2.53, 2.53, 2.66, 2.71], "Ti": [3.14, 3.18, 3.21, 3.23]}, "guest's Bader charge, e": 0.89, "guest's Bader volume, Å³": 11.5, "guest's moment, μB": 0.0, "relaxation volume, Å³": -6.3, "atoms around the guest (x y z from it, Å)": "Si -0.83 0.02 -2.35; Si -1.34 1.82 1.13; Si 1.74 1.82 0.21; Si 1.80 -1.78 0.11; Si -1.38 -1.76 1.18; Si -0.70 0.08 2.56; Si 2.37 0.04 -1.32; Ti -2.26 -1.80 -1.24; Ti -2.27 1.83 -1.25; Ti 0.98 -1.80 -2.47; Ti 0.97 1.84 -2.47; Ti 0.99 -1.82 2.52; Ti -3.22 0.03 1.23"}, "the highest saddle, in r²SCAN": {"on a hop in which": "the guest moves 3.31 Å", "guest's nearest atoms' distances, Å": {"Si": [2.32, 2.37, 2.54, 2.65, 2.73], "Ti": [2.61, 2.67]}, "guest's Bader charge, e": 0.74, "guest's Bader volume, Å³": 12.8, "guest's moment, μB": 1.56, "relaxation volume, Å³": 4.7, "atoms around the guest (x y z from it, Å)": "Si 1.17 1.38 -1.44; Si -1.88 -0.58 1.32; Si -2.21 1.24 -0.24; Ti 2.54 -0.53 -0.22; Si 1.50 -0.45 2.13; Ti 0.08 -2.39 1.18; Si 0.87 -2.25 -1.27; Si -2.17 -2.27 -0.30; Si 1.56 -0.53 -2.75; Ti -0.79 3.07 -1.37"}, "path": {"about": "Energies here are r²SCAN's with the quicker settings, over form A, which is the lowest with the final ones. These hops can be repeated without end, and each round advances the guest by 3.63 Å along [0 1 0] on average.", "forms": {"A": {"energy, eV": 0.0, "form": "The guest is on a site of Ti, 0.03 Å from its centre. Empty site: Ti (3.3 Å from the guest)."}, "B": {"energy, eV": 0.07, "form": "The guest is on a site of Ti, 0.01 Å from its centre. Empty site: Ti (3.5 Å from the guest)."}, "C": {"energy, eV": 0.01, "form": "The guest is on a site of Ti, 0.05 Å from its centre. Empty site: Ti (3.3 Å from the guest)."}, "D": {"energy, eV": 0.09, "form": "The guest is on a site of Ti, 0.02 Å from its centre. Empty site: Ti (5.0 Å from the guest)."}}, "hops": [{"from": "A", "to": "B", "in which": "an atom of Ti moves 3.23 Å", "top, eV": 3.03}, {"from": "B", "to": "A", "in which": "an atom of Ti moves 3.23 Å", "top, eV": 3.03}, {"from": "A", "to": "C", "in which": "the guest moves 3.31 Å", "top, eV": 3.31}, {"from": "C", "to": "D", "in which": "an atom of Ti moves 3.24 Å", "top, eV": 3.13}, {"from": "D", "to": "C", "in which": "an atom of Ti moves 3.24 Å", "top, eV": 3.13}, {"from": "C", "to": "A", "in which": "the guest moves 3.31 Å", "top, eV": 3.31}]}, "run_times": ["r²SCAN relaxation of the perfect supercell, in our DFT code (96 atoms): 67 s on 16 vCPUs (AMD EPYC).", "r²SCAN single points at the full cutoff, on the fine mesh with a search for lower electronic states, and on the coarse mesh, in our DFT code, 13 runs (95 to 96 atoms): 19 to 34 s each on one H100.", "single points in PBEsol, RPBE, optB86b-vdW, in our DFT code, 4 runs (95 to 96 atoms): 9 to 99 s each on one H100.", "relaxations of a reference crystal or molecule in each functional, in our DFT code, 8 runs (1 to 8 atoms): 5 to 53 s each on 8 vCPUs (AMD EPYC).", "a search for forms and paths with the learned potential PET-MAD-S 1.6, which only proposes structures (95 atoms): 722 s on 8 vCPUs (AMD EPYC).", "a stretch of the search for the lowest path, which is many r²SCAN relaxations and elastic bands, in our DFT code (95 atoms): 487 s on one H100.", "a search for single sites' forms with the learned potential PET-MAD-S 1.6, which only proposes structures, 2 runs (95 to 96 atoms): 85 to 288 s each on 4 vCPUs (AMD EPYC, Intel Xeon).", "r²SCAN relaxations of one site, in our DFT code, 2 runs (95 to 96 atoms): 77 to 194 s each on 8 vCPUs (AMD EPYC, AMD EPYC 9755)."]}